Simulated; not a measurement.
{"formula": "Pd5SbAs", "space_group": "P4/mmm", "property": "plasma frequency and Fermi velocity", "method": {"name": "r²SCAN", "program": "The DFT code and BoltzTraP2 26.3.1", "known_error": "In our tests on 28 metals, its plasma frequencies missed the measured ones by 13% in the median and were mostly too high, most of all in the magnets Fe and FeSn, at 1.7 and 2.6 times the measured."}, "notes": ["BoltzTraP2 interpolated the bands from 405 irreducible k-points. The sums over the Fermi surface are at 300 K, without spin–orbit coupling. The plasma frequency is Drude's, unscreened. All electrons are taken to have one mean free path λ, which isn't calculated. Correlations that make electrons heavier are left out."], "caution": "The crystal's structure or ground state is in some doubt; see the notes after the results.", "structure": {"cell": {"a": 4.043, "c": 7.035}, "sites": [["Pd", "1a", 0, 0, 0], ["Pd", "4i", 0, 0.5, 0.2893], ["Sb", "1c", 0.5, 0.5, 0], ["As", "1b", 0, 0, 0.5]], "relaxed_in": "r²SCAN", "starting_structure": "a calculated one from the Alexandria database"}, "values": {"plasma_frequency_eV": 4.7, "rms_fermi_velocity_1e5_m_per_s": 4.44, "resistivity_times_mean_free_path_1e-16_ohm_m2": 11.9, "lowest_plasma_frequency_eV": 4.61, "highest_plasma_frequency_eV": 4.75, "resistivity_times_mean_free_path_along_best_axis_1e-16_ohm_m2": 11.0, "resistivity_times_mean_free_path_along_worst_axis_1e-16_ohm_m2": 14.2}, "ground_state": {"method": "r²SCAN", "program": "dft", "energy_above_hull_meV_per_atom": 13, "magnetic_order": "none"}, "notes_on_the_results": {"notes": ["The plasma frequency is 4.75 eV in the ab plane and 4.61 along c, with a root mean square of 4.70. On their own k-mesh, these sums have 0.71 states per eV and atom at the Fermi level.", "The resistivity times λ is 11.0 × 10⁻¹⁶ Ω m² in the ab plane and 14.2 along c, with a harmonic mean of 11.9.", "The remaining notes are on the crystal's structure and ground state.", "Learned potentials relaxed some other structures of this formula and put them higher, and DFT didn't calculate them, so one may still be lower."]}, "run_times": {"this_property": ["r²SCAN single point with band energies, 2 runs (7 atoms, 384 k-points): 15 s (bands at 75 k-points) and 16 s (bands at 175 k-points) on 4 vCPUs (AMD EPYC).", "r²SCAN single point with band energies, 3 runs (7 atoms, 384 k-points): from 8 s (bands at 405 k-points) to 12 s (bands at 320 k-points) on 16 vCPUs (AMD EPYC), summing to 31 s.", "BoltzTraP2, band interpolation and Boltzmann transport, 3 runs (7 atoms, 5 bands): from 7 s (175 irreducible k-points) to 8 s (75 irreducible k-points) on 4 vCPUs (AMD EPYC), summing to 22 s.", "Together these used 12 vCPU-minutes."]}}